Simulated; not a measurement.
{"formula": "Sr2CaPd4Ga3", "space_group": "P-4m2", "property": "relaxed structure and formation energy", "method": {"name": "r²SCAN", "program": "dft", "known_error": "On alloys and other crystals with few anions or none in our tests, it missed measured formation enthalpies by 0.05 eV per atom and volumes by 1.5% on average. Its competing phases and elements may have used any of our builds. Put on one zero, their energies agreed within 0.13 meV per atom in nine of ten, but about one magnetic run in fifty ended in another state."}, "notes": ["A learned potential took the relaxation's first steps, and DFT finished it. No distortion of lower symmetry was looked for, except any that an order of spins or orbitals brings, so the crystal may be unstable against one.", "The hull is built from a list of measured and predicted phases of these elements, in the same method. Most of those were relaxed by a learned potential and then loosely by DFT, which in a few left the potential's cell as it was.", "In our tests the cohesive energies of 22 transition metals missed by 0.4 eV per atom on average, and a compound carries its elements' errors in proportion.", "The states at the Fermi level are averaged over about 0.1 eV.", "A label such as Pd1 counts that element's sites, in the structure's order.", "Our list of phases has no other structure of this formula, so none was compared."], "values": {"formation_energy_eV_per_atom": -0.717, "energy_above_hull_meV_per_atom": 50, "cohesive_energy_eV_per_atom": 3.78, "band_gap_eV": 0.0, "states_at_fermi_level_per_eV_per_atom": 0.53, "unenhanced_sommerfeld_coefficient_mJ_per_K2_per_mol_of_atoms": 1.26, "density_g_per_cm3": 6.57, "volume_Å3_per_atom": 21.48, "magnetic_order": "none", "dimensions_of_bonding": 3, "is_polar": false, "nearest_neighbours_Å": {"Pd–Ga": 2.53, "Ca–Pd": 2.79, "Sr–Pd": 3.34}, "neighbours": {"Sr": "8 Pd (4 at 3.34 and 4 at 3.38 Å), 7 Ga (4 at 3.38, 2 at 3.71 and 1 at 3.74 Å) and 2 Ca at 3.71 Å", "Ca": "4 Pd at 2.79 Å, 4 Ga at 3.13 Å and 4 Sr at 3.71 Å [distorted cuboctahedron]", "Pd1 and Pd2": "4 Ga at 2.53 Å, 4 Pd at 3.13 Å and 4 Sr at 3.34 Å [distorted cuboctahedron]", "Pd3": "3 Ga (1 at 2.55 and 2 at 2.79 Å), 2 Ca at 2.79 Å and 4 Sr at 3.38 Å", "Ga1": "4 Pd at 2.79 Å, 4 Ca at 3.13 Å and 4 Sr at 3.71 Å [distorted cuboctahedron]", "Ga2": "5 Pd (4 at 2.53 and 1 at 2.55 Å) and 4 Sr at 3.38 Å"}, "shortest_distances_of_other_pairs_Å": {"Ga–Ga": 3.98}, "lowest_mixture_of_other_formulas": [{"formula": "SrPdGa", "space_group": "P2_1/c", "share_of_atoms": 0.45, "formation_energy_eV_per_atom": -0.72, "structure_is_by_analogy": true}, {"formula": "SrPd3Ga2", "space_group": "P6/mmm", "share_of_atoms": 0.3, "formation_energy_eV_per_atom": -0.812, "structure_is_from": "OQMD"}, {"formula": "Ca2Pd2Ga", "space_group": "C2/c", "share_of_atoms": 0.25, "formation_energy_eV_per_atom": -0.8, "structure_is_from": "the Materials Project"}], "energy_above_that_mixture_meV_per_atom": 50}, "structure": {"cell": {"a": 4.425, "c": 10.971}, "sites": [["Sr", "2g", 0, 0.5, 0.2714], ["Ca", "1a", 0, 0, 0], ["Pd", "1c", 0.5, 0.5, 0.5], ["Pd", "1d", 0, 0, 0.5], ["Pd", "2g", 0, 0.5, 0.8446], ["Ga", "1b", 0.5, 0.5, 0], ["Ga", "2g", 0, 0.5, 0.6124]], "relaxed_in": "r²SCAN", "before_relaxation": {"source": "a calculated one from the Alexandria database", "space_group": "P-4m2", "cell": {"a": 4.409, "c": 11.308}, "sites": [["Sr", "2g", 0, 0.5, 0.2706], ["Ca", "1a", 0, 0, 0], ["Pd", "1c", 0.5, 0.5, 0.5], ["Pd", "1d", 0, 0, 0.5], ["Pd", "2g", 0, 0.5, 0.844], ["Ga", "1b", 0.5, 0.5, 0], ["Ga", "2g", 0, 0.5, 0.616]]}}, "notes_on_the_results": {"notes": ["The formation energy is relative to fcc Sr (ferromagnetic in r²SCAN, unlike the real metal; the moments lower that metal by about 8 meV per Sr atom), fcc Ca, fcc Pd (ferromagnetic in r²SCAN, unlike the real metal; the moments lower that metal by about 10 meV per Pd atom) and α-Ga.", "No lower state came from starting with parallel spins."]}, "run_times": {"relaxation_and_ground_state": ["The learned potential PET-MAD, first guess at the structure, which DFT may not use (10 atoms): 17 s on 4 vCPUs (Intel Xeon).", "r²SCAN single point, 5 runs (10 atoms): from 12 s (144 k-points, light settings) to 29 s (144 k-points, spin-polarised, light settings) on 4 vCPUs (AMD EPYC), summing to 1.7 min.", "r²SCAN relaxation (10 atoms, 196 k-points, 6 steps): 17 s on 16 vCPUs (AMD EPYC).", "r²SCAN single point with band energies (10 atoms, 200 k-points, bands at 121 k-points): 16 s on 16 vCPUs (AMD EPYC).", "Together these used 17 vCPU-minutes."]}}